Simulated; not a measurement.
{"formula": "Ca5Si2O8(CO3)", "space_group": "P2_1/c", "property": "point defect", "of": {"defect": "interstitial O"}, "method": {"name": "r²SCAN supercell at one k-point, searched from several starting structures in PBEsol, corrected for its size, and set against HSE06's band edges", "program": "VASP 6.6.1, with our DFT code for the band edges and the permittivity, and pydefect 0.10.1 for the correction"}, "notes": ["Charges from +2 to −2 were calculated, in a supercell of 152 atoms whose images lie 12.4 Å apart. There, at one mean-value k-point, away from Γ, VASP relaxed 16 defect structures with PBEsol, and then, with r²SCAN, the best at each charge that the defect held. A relaxation stops, often at its first step in the second functional, once it is predicted to gain under 4 meV more in the first or 8 meV in the second, and that gain is counted. One that runs out of steps may have up to 50 meV left. The size correction (after Kumagai and Oba) uses a static permittivity of 8.6 to 11.8 by axis.", "Each charge's spin was chosen at a k-point that splits degenerate levels, and in PBEsol unless another came close there, so a higher one may be the true one. Only its likeliest places were calculated, so a lower one may have been missed. Only the nearest neighbours are listed, so longer bonds may be left out.", "The remaining notes are on the crystal's structure and ground state.", "The gap in r²SCAN is typically 20 to 30% too narrow, by our tests."], "caution": "Some of these results are doubtful; see the notes after them.", "structure": {"cell": {"a": 14.145, "b": 6.687, "c": 10.456, "beta": 101.35}, "sites": [["Ca", "4e", 0.0445, 0.0608, 0.2602], ["Ca", "4e", 0.111, 0.7418, 0.0323], ["Ca", "4e", 0.3262, 0.0082, 0.1333], ["Ca", "4e", 0.3308, 0.0086, 0.5458], ["Ca", "4e", 0.4264, 0.6599, 0.3595], ["Si", "4e", 0.1044, 0.2497, 0.0266], ["Si", "4e", 0.4434, 0.223, 0.3666], ["C", "4e", 0.2196, 0.6994, 0.3114], ["O", "4e", 0.0305, 0.1617, 0.8991], ["O", "4e", 0.0337, 0.1523, 0.6162], ["O", "4e", 0.1288, 0.7181, 0.2924], ["O", "4e", 0.1653, 0.0686, 0.1095], ["O", "4e", 0.17, 0.0766, 0.4769], ["O", "4e", 0.2638, 0.6974, 0.2141], ["O", "4e", 0.2703, 0.688, 0.4289], ["O", "4e", 0.3887, 0.1667, 0.7349], ["O", "4e", 0.4031, 0.505, 0.8607], ["O", "4e", 0.418, 0.1641, 0.9948], ["O", "4e", 0.4406, 0.7415, 0.1265]], "relaxed_in": "r²SCAN", "starting_structure": "a measured one from the Crystallography Open Database"}, "values": {"stable_charges": null, "transition_levels": null, "formation_energy_with_fermi_level_at_valence_band_top_eV": null, "formation_energy_with_fermi_level_in_mid_gap_eV": null}, "ground_state": {"method": "r²SCAN", "program": "our DFT code", "energy_above_hull_meV_per_atom": 0, "magnetic_order": "none"}, "notes_on_the_results": {"notes": ["The band edges are HSE06's, by our DFT code, 6.4 eV apart. Aligned by the mean electrostatic potential, HSE06's valence-band top lies 0.78 eV below r²SCAN's, and its conduction-band bottom 0.29 eV above r²SCAN's, whose gap is 5.32 eV with the supercell's settings. Unless it is said below, a deep level stays put while those edges move, so its depth changes by that edge's shift.", "The defect's levels aren't settled, since at a charge of −2 a run didn't finish or didn't settle.", "The study goes on without counting those runs of the defect, so none of the numbers below is settled. That leaves no calculated state at a charge of −2, though one there may be stable. It may lie far lower, so any formation energy below may be far too high, and any charge beyond those that were calculated is a guess. As the Fermi level rises through the gap, the defect's charge goes from +1 to 0, then −1. (+1/0) lies 0.68 eV above the valence-band top and 5.72 eV below the conduction-band bottom. (0/−1) lies 3.14 eV above the valence-band top and 3.25 eV below the conduction-band bottom.", "At a charge of −1, with one unpaired electron and 68% of the atoms' spin on one O, it has 1 Si at 1.61 Å and 2 Ca at 2.20 to 2.26 Å, and one O atom has moved 1.0 Å away from it. At a charge of 0, it has 1 O at 1.48 Å and 1 Si at 1.67 Å. At a charge of +1, with one unpaired electron and 74% of the atoms' spin on two O, it has 1 O at 1.40 Å.", "Formation energy, not settled: 2.20 eV with the Fermi level in mid-gap (1.57 eV at the valence-band top and −1.00 eV at the conduction-band bottom), under the conditions of growth that favour the defect most, with a chemical potential, counted from the element at 0 K, of −1.10 eV for O, in equilibrium with O₂ gas at 1000 K and 1 bar. Under the conditions that favour it least, it costs 1.80 eV more. Where the energy is below zero, the defect would form until it had moved the Fermi level.", "At a charge of 0 the defect can capture an electron from the conduction-band bottom, which frees 3.25 eV. Its luminescence isn't settled, since the run at a charge of −1 with the atoms held didn't finish.", "At a charge of −2 at least one starting structure didn't settle, or rearranged the whole cell, and is left out."], "on_the_method": {"known_error": "This sort of defect wasn't checked systematically, but donors' levels deeper than 0.1 eV were 0.4 eV from measured ones on average, and anion vacancies' 0.6 eV; formation energies were 0.5 eV off for Schottky and Frenkel pairs, nearly all in halides, and a like calculation of neutral oxygen vacancies was 0.8 eV off."}}, "run_times": {"this_property": ["Our DFT code, r²SCAN single point (76 atoms, 12 k-points): 11 s on 16 vCPUs (AMD EPYC).", "Our DFT code, HSE06 single point with band energies (76 atoms, 9 k-points, bands at 1 k-point): 6.3 min on 32 vCPUs (AMD EPYC).", "Our DFT code, r²SCAN single point with band energies (76 atoms, 30 k-points, bands at 4 k-points): 28 s on 16 vCPUs (AMD EPYC).", "Our DFT code, r²SCAN DFPT Γ-point phonons, permittivity and Born charges with their ground state (76 atoms, 12 k-points, further k-points of its own for the field's response): 6.1 min on 16 vCPUs (AMD EPYC).", "pydefect, finite-size charge corrections, 12 runs: 2 to 5 s each on 4 vCPUs (AMD EPYC), summing to 37 s.", "Its runs, timed or not, include those on the perfect crystal, and any on an element, but not those behind its hull of competing phases."]}}